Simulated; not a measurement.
{"formula": "BiAlO3", "space_group": "R3m", "property": "vacancy", "of": {"defect": "O vacancy", "charge": 0}, "method": {"name": "r²SCAN supercell, relaxed in a fixed cell", "program": "dft", "known_error": "In 25 pure metals the vacancy's energy was 0.3 eV from the measured one on average and up to 1.1 eV off, and O's in twelve oxides 0.8 eV and up to 1.9; no alloy or metallic compound was checked, and of magnetic compounds only two oxides, whose O vacancies were 0.3 and 0.9 eV too high."}, "notes": ["It is in a supercell of 80 atoms that repeats every 10.7 Å.", "In the compound the chemical potential of O is at most its element's, and wherever it is lower, the vacancy costs less by as much.", "Only the neutral defect was calculated, though in a crystal with a gap a charged one may cost less.", "The values leave out spin–orbit coupling.", "The remaining notes are on the crystal's structure and ground state.", "A measured crystal that otherwise matches it is reported with a distortion to a lower symmetry, which the calculated one lacks.", "The measured crystal that matches it was made under high pressure, and may be only metastable at normal pressure.", "With spin–orbit coupling a gap in r²SCAN is usually too narrow, so it needn't be nearer the real one than the gap without."], "caution": "Some of these results are doubtful; see the notes after them.", "values": {"formation_energy_with_its_atom_put_in_its_element_eV": 5.1, "the_same_with_no_atom_moved_eV": 5.77, "element_as": "O₂ molecules", "change_of_net_moment_muB": 0.0}, "structure": {"cell": {"a": 5.375, "c": 6.728}, "sites": [["Bi", "3a", 0, 0, 0], ["Al", "3a", 0, 0, 0.4416], ["O", "9b", 0.161, 0.839, 0.2483]], "relaxed_in": "r²SCAN", "starting_structure": "a calculated one from the Open Quantum Materials Database"}, "ground_state": {"method": "r²SCAN", "program": "dft", "energy_above_hull_meV_per_atom": 57, "magnetic_order": "none"}, "notes_on_the_results": {"notes": ["Another defect let the crystal relax to a form that is 3 meV per atom lower, so the crystal is unstable at 0 K, and these numbers are for the undistorted form.", "A magnetic order or a slight distortion makes its O atoms unlike, and this is the cheapest that was calculated.", "Relaxing moves the nearest atoms: 2 Al by 0.19 Å outwards.", "The crystal's gap in r²SCAN is 3.21 eV, and the vacancy leaves 2.0 electrons in it, about 1.7 eV above the valence band.", "A learned potential (PET-OMat) finds the crystal itself ready to distort, which may be its own error, so DFT started from the undistorted crystal. Other minima weren't looked for, and one may be lower. Also relaxed: another O, at the same energy (its largest move is Bi's 0.38 Å and its highest filled level lies about 1.7 eV above the valence band).", "The remaining notes are on the crystal's structure and ground state.", "The crystal's relaxation began in space group Cm with 5 atoms in the primitive cell, and ended within 0.03 Å of the higher symmetry of space group R3m.", "Another structure of this formula, one built by analogy with a form of BiGaO₃, in space group Pcca, lies 10 meV per atom below the crystal.", "Without spin–orbit coupling, a wide gap in r²SCAN of an oxide of Bi is typically within about 10% of the measured edge of absorption."]}, "run_times": {"this_property": ["The learned potential PET-OMat, relaxations of a supercell with a vacancy (79 atoms, 2 defect positions): 49 s on 16 vCPUs (AMD EPYC).", "r²SCAN relaxation in a fixed cell, 3 runs (9 k-points): from 35 s (80 atoms, 5 steps) to 67 s (79 atoms, 9 steps) on 16 vCPUs (Intel Xeon), summing to 2.6 min.", "r²SCAN single point, 7 runs (79 atoms): from 20 s (9 k-points) to 74 s (9 k-points, spin-polarised) on 16 vCPUs (Intel Xeon), summing to 5.1 min.", "r²SCAN single point, 2 runs (5 atoms): 6 s (144 k-points) and 12 s (256 k-points) on 4 vCPUs (Intel Xeon).", "Together these used 2.3 vCPU-hours.", "Its runs, timed or not, include those on the perfect crystal, but not any shared ones behind its element's energy."]}}